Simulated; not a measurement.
{"formula": "Sr3Pd4P4", "space_group": "Pmmm", "property": "optical response and colour of a metal", "method": {"name": "r²SCAN", "program": "dft", "known_error": "In our tests on 21 metals, its reflectance near 633 nm missed the measured one by 4 percentage points in the median, but by 19 to 28 in copper, TiN and AuAl₂, and in an earlier test by 38 in VN."}, "notes": ["The spectrum is that of independent particles, without local fields or spin–orbit coupling. The free electrons' damping isn't calculated, but taken as 0.1 eV. The transitions between bands are smeared by 0.1 eV, and their lifetimes, which would smooth peaks and dips, are left out.", "A reflectance is a flat surface's at normal incidence, and the colour is that of its mirror reflection in daylight. They and ε are means over polarisations. The film is free-standing and has that mean ε, and the sunlight is AM1.5G. The sphere is far smaller than the wavelength, and a value for a range is a mean over photon energy. The dip is the lowest clear local minimum from 390 to 750 nm, and its place is only rough.", "The lowest plasmon is taken as the first energy at which ε₁ rises through zero with an ε₂ under 2, or under 5 if that zero is sharp. The strongest peak of energy loss can lie far higher. Over 8 eV ε₁ often grazes zero, so the plasmon can be many eV wide, and another zero could have counted. Its energy hasn't been tested against measurement."], "values": {"unscreened_plasma_energy_of_free_electrons_eV": 3.1, "least_unscreened_plasma_energy_over_polarisations_eV": 2.73, "polarisation_of_plasmon_and_onset": "along a", "lowest_plasmon_eV": 14.29, "interband_onset_eV": null, "reflectance_percent": {"450 nm": 36, "550 nm": 32, "633 nm": 39, "650 nm": 39}, "permittivity_at_633_nm": {"ε1": 0.57, "ε2": 9.8}, "dip_in_reflectance": {"wavelength_nm": 550, "reflectance_percent": 32}, "interband_ε2": {"0.5 eV": 42, "0.75 eV": 21, "1 eV": 16, "1.25 eV": 14, "1.5 eV": 11, "2 eV": 9.2, "3 eV": 7.9, "5 eV": 5.7}, "colour_CIELAB": {"L*": 65, "a*": 7, "b*": -3, "C*": 7}, "sunlight_absorbed_by_an_opaque_piece_percent": 56, "daylight_through_a_10_nm_film_percent": 49, "width_of_hyperbolic_range_eV": 0.0, "absorption_of_a_small_sphere_in_water_um2_per_um3": {"400 to 700 nm": 19, "700 to 1350 nm": 10}, "mean_interband_ε2_from_800_to_2500_nm": 18}, "structure": {"cell": {"a": 4.167, "b": 4.27, "c": 12.244}, "sites": [["Sr", "1a", 0, 0, 0], ["Sr", "2s", 0.5, 0, 0.2958], ["Pd", "1c", 0, 0, 0.5], ["Pd", "1h", 0.5, 0.5, 0.5], ["Pd", "2r", 0, 0.5, 0.1902], ["P", "2r", 0, 0.5, 0.3872], ["P", "2t", 0.5, 0.5, 0.0935]], "relaxed_in": "r²SCAN", "starting_structure": "a calculated one from the Open Quantum Materials Database"}, "ground_state": {"method": "r²SCAN", "program": "dft", "energy_above_hull_meV_per_atom": 0, "magnetic_order": "none"}, "notes_on_the_results": {"notes": ["The free electrons' plasma energy is 3.10 eV (3.7 along a, 2.7 along b and 2.8 along c). The plasmon is given for light polarised along a, where the crystal conducts best. That polarisation's ε₁ first rises through zero at 1.63 eV, but with an ε₂ of 11 that is too damped to count as a plasmon. The lowest zero that is sharp, or has little loss, is the plasmon at 14.29 eV.", "For light polarised along a, the ε₂ of the transitions between bands is already over 1 at 0.3 eV, the lowest energy that is looked at, so no onset is given. A clear window, in which it stays under 1 just above the plasmon, is looked for only where the plasmon lies under 5 eV.", "At 633 nm, by axis, ε is −0.42 + 13i along a, 3.0 + 4.5i along b and −0.88 + 12i along c. Depending on the polarisation, it reflects 48% along a, 22% along b and 47% along c, a contrast of 26 points.", "The absorption of a small sphere of it in water has no strong, clear peak between 0.5 and 5 eV, but rises to 47 μm² per μm³ by 5 eV. The sphere's plasmon needs ε₁ near −3.5 and a small ε₂.", "From 6.56 eV to 7.39 eV, ε₁ is negative for one polarisation and positive for another, and that is the widest of several such stretches. But to count as hyperbolic it has to be larger in size than ε₂ in both, and no such range is 0.05 eV wide. Within that stretch it comes nearest at 7.08 eV, where ε is 0.23 + 5.0i along a, 1.6 + 4.6i along b and −0.34 + 5.3i along c."]}, "run_times": {"this_property": ["r²SCAN single point with independent-particle optics (11 atoms, 270 k-points, 98 empty bands): 35 min on 4 vCPUs (AMD EPYC)."]}}